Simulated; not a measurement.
{"formula": "Sr3Au4Sb4", "space_group": "Immm", "property": "electric field gradients and quadrupole couplings", "method": {"name": "r²SCAN+rVV10", "program": "dft", "known_error": "These runs use's own PAW data, which differ from the ground state's."}, "notes": ["The gradients are for atoms at rest. Vzz is the tensor's principal value of largest size. A coupling is the size of eQVzz/h, for the isotope's tabulated quadrupole moment Q (Stone, IAEA, INDC(NDS)-0833, 2021). A site's number counts its element's sites in the structure's order.", "Spin–orbit coupling is left out, which can move the gradients at and beside Au and Sb. In our tests it moved some heavy elements' by next to nothing, and Bi's in Bi₂Se₃ by over half."], "values": {"sites": {"Sr1": {"Vzz_1e21_V_per_m2": -2.16, "asymmetry": 0.65, "isotope": "87Sr", "quadrupole_coupling_size_MHz": 16.0, "highest_NQR_line_MHz": 2.57}, "Sr2": {"Vzz_1e21_V_per_m2": 2.17, "asymmetry": 0.03, "isotope": "87Sr", "quadrupole_coupling_size_MHz": 16.0, "highest_NQR_line_MHz": 2.67}, "Au1": {"Vzz_1e21_V_per_m2": 45.9, "asymmetry": 0.45, "Vzz_axis": "along a", "isotope": "197Au", "quadrupole_coupling_size_MHz": 607, "highest_NQR_line_MHz": 314}, "Au2": {"Vzz_1e21_V_per_m2": -15.1, "asymmetry": 0.19, "Vzz_axis": "along c (towards a neighbouring Sb)", "isotope": "197Au", "quadrupole_coupling_size_MHz": 199, "highest_NQR_line_MHz": 100}, "Sb1": {"Vzz_1e21_V_per_m2": -20.3, "asymmetry": 0.18, "isotope": "121Sb", "quadrupole_coupling_size_MHz": 267, "highest_NQR_line_MHz": 79.6}, "Sb2": {"Vzz_1e21_V_per_m2": -20.2, "asymmetry": 0.55, "isotope": "121Sb", "quadrupole_coupling_size_MHz": 265, "highest_NQR_line_MHz": 75.4}}}, "structure": {"cell": {"a": 4.47, "b": 4.671, "c": 28.467}, "sites": [["Sr", "2a", 0, 0, 0], ["Sr", "4j", 0.5, 0, 0.3571], ["Au", "4i", 0, 0, 0.4529], ["Au", "4j", 0.5, 0, 0.1888], ["Sb", "4i", 0, 0, 0.2516], ["Sb", "4j", 0.5, 0, 0.0956]], "relaxed_in": "r²SCAN+rVV10", "starting_structure": "a calculated one from the Alexandria database"}, "ground_state": {"method": "r²SCAN+rVV10", "program": "dft", "energy_above_hull_meV_per_atom": 100, "magnetic_order": "none"}, "notes_on_the_results": {"notes": ["By Löwdin's projections in the DFT code, Au1's d orbitals hold 9.69 electrons, and dxy + dx²−y² − (dxz + dyz)/2 − dz² is −0.04, with z along the axis of Vzz; Au2's d orbitals hold 9.66 electrons, and dxy + dx²−y² − (dxz + dyz)/2 − dz² is +0.02, with z along the axis of Vzz. These counts move charge from anions to cations, so they compare only between sites with like neighbours, and to about 0.03 electron. A positive imbalance makes Vzz more positive, but uneven p orbitals, which aren't counted, often outweigh it.", "The gradient at Au1 and Au2 is less sure than the known error says. Those of linear gold(I) were 11 to 38% too small, and those of square-planar gold(III) up to 1.9 mm/s off, most of all where the measured one is near zero.", "At Sr1, Sr2, Sb1 and Sb2, a coarser mesh of k-points may change the gradient by up to a quarter, or by 0.04 × 10²¹ V/m² where it is small."]}, "run_times": {"this_property": ["r²SCAN+rVV10 single point with electric field gradients (11 atoms, 675 k-points): 2.3 min on 4 vCPUs (Intel Xeon).", "r²SCAN+rVV10 single point with electric field gradients on a coarser k-mesh as a check (11 atoms, 288 k-points): 24 s on 4 vCPUs (Intel Xeon).", "r²SCAN+rVV10 single point (11 atoms, 288 k-points): 15 s on 16 vCPUs (AMD EPYC).", "Together these used 15 vCPU-minutes."]}}